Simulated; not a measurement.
{"formula": "BaPb2MnBr8", "space_group": "P2/m", "property": "magnetic ground state among collinear orders", "method": {"name": "r²SCAN+U+rVV10 (U = 1.7 eV on Mn)", "program": "dft", "known_error": "On oxides and halides with a U in our tests, it told rightly whether a magnet has a net moment or is an antiferromagnet in 158 of 184, missed measured ordered moments by 0.3 μB on average, and gave an order to 10 of 11 that really have none. Its competing phases and elements may have used any of our builds. Put on one zero, their energies agreed within 0.13 meV per atom in nine of ten, but about one magnetic run in fifty ended in another state."}, "notes": ["The moments are spins alone, and a site's is that within a sphere whose radius is about 0.4 of its atom's shortest bond.", "The values with spin–orbit coupling rest on a further run, with no atom moved and the spins started along c. All the others leave it out.", "In our tests on five chlorides and bromides, the gap in r²SCAN with a U was up to 1.5 eV too narrow.", "With spin–orbit coupling a gap in r²SCAN+U+rVV10 is usually too narrow, so it needn't be nearer the real one than the gap without."], "caution": "Some of these results are doubtful; see the notes after them.", "structure": {"cell": {"a": 6.712, "b": 8.98, "c": 6.945, "beta": 90.67}, "sites": [["Ba", "1a", 0, 0, 0], ["Pb", "2l", 0.5, 0.2679, 0.5], ["Mn", "1b", 0, 0.5, 0], ["Br", "2m", 0.2566, 0, 0.6213], ["Br", "2n", 0.2252, 0.5, 0.6696], ["Br", "4o", 0.2426, 0.2873, 0.1408]], "relaxed_in": "r²SCAN+U+rVV10 (U = 1.7 eV on Mn)", "starting_structure": "a calculated one from the Alexandria database"}, "values": {"magnetic_order": "antiferromagnetic", "kind_of_order_is_decided_in_this_method": true, "net_moment_μB_per_formula_unit": 0.0, "site_moments_μB": {"Mn": [4.56, -4.56]}, "with_spin_orbit": {"sizes_of_spin_moments_μB": {"Mn": 4.56}}, "without_it_on_the_same_k_points": {"sizes_of_spin_moments_μB": {"Mn": 4.56}}, "list_of_orders": [{"order": "the ground state's order (spins opposed in all of the Mn–Mn pairs at 6.71 Å, none at 6.95 Å and all at 8.98 Å)", "energy_meV_per_magnetic_atom": -1.1}, {"order": "spins opposed in all of the Mn–Mn pairs at 6.71 Å, none at 6.95 Å and none at 8.98 Å", "energy_meV_per_magnetic_atom": -1.0}, {"order": "spins opposed in none of the Mn–Mn pairs at 6.71 Å, all at 6.95 Å and all at 8.98 Å", "energy_meV_per_magnetic_atom": -0.9}, {"order": "spins opposed in none of the Mn–Mn pairs at 6.71 Å, all at 6.95 Å and none at 8.98 Å", "energy_meV_per_magnetic_atom": -0.9}, {"order": "parallel spins", "energy_meV_per_magnetic_atom": 0}]}, "ground_state": {"method": "r²SCAN+U+rVV10", "program": "dft", "energy_above_hull_meV_per_atom": 83}, "notes_on_the_results": {"notes": ["By their coarse meshes of k-points, the list's energies can be several meV off.", "Spins are opposed in all of the Mn–Mn pairs at 6.71 Å and in none at 6.95 Å. The spins form alternating (110) layers, 5.4 Å apart. With its spins parallel, the net moment is 5.00 μB per formula unit, which counts the spin outside the spheres too.", "This is the lowest state found from eight collinear starts. The list's distances and energies, per Mn, are from rougher runs with fewer k-points, on the structure relaxed from parallel spins. With the full k-points, and relaxed only where that promised a gain, this state lies 1.0 meV per Mn below parallel spins. Relaxing this order promised next to no gain, so its structure is the one to which the parallel start relaxed. The list leaves out further states, from −0.4 up."]}}